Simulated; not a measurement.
{"formula": "K3Y(PO4)2", "space_group": "P-3m1", "property": "electric field gradients and quadrupole couplings", "method": {"name": "r²SCAN", "program": "dft", "known_error": "In our tests on 74 crystals, 83 quadrupole couplings of various elements lay typically 10% from the measured ones, and within 25% four times in five, though small ones can be far off."}, "notes": ["The gradients are for atoms at rest. Vzz is the tensor's principal value of largest size. A coupling is the size of eQVzz/h, for the isotope's tabulated quadrupole moment Q (Stone, IAEA, INDC(NDS)-0833, 2021). A site's number counts its element's sites in the structure's order.", "The remaining notes are on the crystal's structure and ground state.", "The gap in r²SCAN is typically 20 to 30% too narrow, by our tests."], "values": {"sites": {"K1": {"Vzz_1e21_V_per_m2": -0.015, "asymmetry": 0.0, "Vzz_axis": "along c", "isotope": "39K", "quadrupole_coupling_size_MHz": 0.022, "highest_NQR_line_MHz": 0.011}, "K2": {"Vzz_1e21_V_per_m2": -0.22, "asymmetry": 0.0, "Vzz_axis": "along c (towards a neighbouring O)", "isotope": "39K", "quadrupole_coupling_size_MHz": 0.315, "highest_NQR_line_MHz": 0.158}, "Y": {"Vzz_1e21_V_per_m2": 1.41, "asymmetry": 0.0}, "P": {"Vzz_1e21_V_per_m2": -3.38, "asymmetry": 0.0}, "O1": {"Vzz_1e21_V_per_m2": 7.55, "asymmetry": 0.0, "isotope": "17O", "quadrupole_coupling_size_MHz": 4.67, "highest_NQR_line_MHz": 1.4}, "O2": {"Vzz_1e21_V_per_m2": 8.57, "asymmetry": 0.03, "isotope": "17O", "quadrupole_coupling_size_MHz": 5.31, "highest_NQR_line_MHz": 1.59}}}, "structure": {"cell": {"a": 5.657, "c": 7.562}, "sites": [["K", "1a", 0, 0, 0], ["K", "2d", "1/3", "2/3", 0.2819], ["Y", "1b", 0, 0, 0.5], ["P", "2d", "1/3", "2/3", 0.7476], ["O", "2d", "1/3", "2/3", 0.9461], ["O", "6i", 0.1853, 0.8147, 0.6724]], "relaxed_in": "r²SCAN", "starting_structure": "a calculated one, made by putting other elements into a structure from the Materials Project or the Crystallography Open Database and relaxing it with the learned potential PET-OMat"}, "ground_state": {"method": "r²SCAN", "program": "dft", "energy_above_hull_meV_per_atom": 21, "magnetic_order": "none"}, "notes_on_the_results": {"notes": ["The remaining notes are on the crystal's structure and ground state.", "The crystal lies 21 meV per atom above another structure of this formula, one built by analogy with a form of K₃HoP₂O₈, in space group P2_1/m."]}, "run_times": {"this_property": ["r²SCAN single point with electric field gradients (14 atoms, 240 k-points): 13 s on 4 vCPUs (Intel Xeon)."]}}